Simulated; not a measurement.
{"film": "amorphous In–W–Zn oxide (In:W:Zn = 3:1:2)", "defect": "an oxygen vacancy", "series": "Oxygen vacancies in amorphous In–W–Zn oxide (In:W:Zn = 3:1:2), from site to site", "method": "Plane-wave PAW DFT in our DFT code, at the one k-point (¼, ¼, ¼) and at the film's own fixed lattice. r²SCAN found the structures, with the middle of a smooth cutoff at 330 eV in the searches and then at 540 eV. HSE06, DD-PBE0 and HISS are single points at those structures, at 510 eV. DD-PBE0 has 1/ε∞ = 0.254 of exact exchange, by the film's calculated ε∞, and HISS is a double range-separated hybrid. An even number of electrons was relaxed without spin, and then tested for a lower magnetic state in r²SCAN, but in the hybrids' single points only at saddles with a narrow gap, and where W has about a fifth or more of r²SCAN's highest filled level. \"HSE06, relaxed\" is no single point, but has each structure converged again in HSE06. At each charge DFT relaxed starting structures about the site, and for a full shell that stayed there a learned potential proposed more. The lowest form at the site was taken, which needn't be the lowest in the cell. Where hops were searched, it then settled, step by step, into any lower minimum that it reaches with its electrons kept, either over less than 0.2 eV or, if that minimum is no hop away, by a way no higher than its lowest hop. Values are for the settled form unless they say otherwise. No search was made for single electrons on one or two W ions, which r²SCAN may not hold. A vacancy lies at that O site of the perfect film which is left over when all O are matched to those by the least movement, so it can move while trapped electrons stay on some of the same metals. An ionised one often settles at another site, and its main level then includes that move. Annealing, which wasn't done, would let an ionised one find lower sites and the glass close up further about it, and so raise its levels. Where no other start held two electrons, some moved metals or an O by 1 to 3 Å to make room for them, and how fast such a form arises is unknown. A formation energy has the Fermi level at the conduction edge, counts O from ½O₂ and H from ½H₂ at rest, and has Kumagai and Oba's correction for a charge's images. A level (q/q′) is the Fermi level at which those charges tie. Levels are counted from the same method's conduction edge in the perfect cell, with its atoms at rest, so a negative one is in the gap and a positive one in the band. That edge is at Γ, from a 2×2×2 mesh. Electrons that spread over more than a quarter of the atoms are the band's, and give no value. Atoms' shares and charges, lengths and harmonic wavenumbers are r²SCAN's. A free energy adds the ideal gas and three modes for each atom that comes or goes, and no other change in the film's vibrations or edges. To see whether the glass itself had relaxed, each full shell's form was undone, with any missing O put back in the best of up to 25 holes. A form one hop away wasn't, and may include such a gain. It's the end of one of the lowest few hops, and others may end lower. A metal counts as bonded to O and to H within 2.65 and 2.45 Å for In, 2.55 and 2.25 Å for W and 2.5 and 2.25 Å for Zn. A bond to O is broken or made if it passes that by 0.15 Å on both sides. Coordinates are in Å from the O, the vacant site, the H or the middle of two H.", "film's_making": "The film is modelled by 6 cubic and periodic cells of 155 atoms, with no surface and no hydrogen of their own. They're fully oxidised (In at +3, W at +6, Zn at +2), so no cation dopes them, and they have no carriers. A learned potential cooled each from a melt, at 30 K/ps from 1,900 to 700 K, at no pressure. Its cations began mixed at random, and cells so small can't show whether they would separate. r²SCAN relaxed the cells to zero pressure, though a cube keeps a shear stress, mostly of 1 to 2 GPa, and aged them: it put a vacancy (neutral, and +2) or a proton at each O, or a hydride beside each metal atom, relaxed, undid that and relaxed again, and kept forms that were over 0.04 eV lower with no O–O or metal–metal bond. A wider search can still find lower ones. A sputtered or ALD film isn't made so, and its structure may differ.", "known_errors": "A random sample of defects was repeated, across some tens of amorphous oxides of In or Sn with various other cations. At the same structures, 34 r²SCAN levels differed in VASP by 0.03 eV, and 70 formation energies by 0.05 (root mean squares; 2 and 4% of the gap). From each method's conduction edge, 136 levels lay on average 0.53 eV higher in r²SCAN than in the RPA with G₀W₀'s edge, and 0.38 higher in HSE06 (20 and 14% of G₀W₀'s gap). DD-PBE0's and HISS's differed from the RPA's by 2 and 4% of it (root mean squares), though their gaps are 19 and 23% wider. None of those was a one-electron level, or that of a hydroxyl's own search. The following tests are of the same methods in amorphous In–Ga–Zn oxides, and not in this film. At 34 sites r²SCAN's search was repeated with twice the effort and another seed. Of their 60 forms, 49 kept their energy within 0.05 eV. Seven came out lower, by up to 0.4 eV (about 30% of r²SCAN's gap), and four higher, by up to 0.75. Forms in five compositions were relaxed again in cells eight times as large, in r²SCAN at the lower cutoff and with no new search. Some bare vacancies then gave their electrons to the band, and fell by 0.4 to 1.5 eV (30% of r²SCAN's gap or more), so the small cell can hold forms that a film wouldn't. They were all three neutral ones whose filled level lay within 0.3 eV of the conduction edge, three of 13 from there to 0.7, and seven of nine at +1 within 0.6, but none of 13 deeper forms. With electrons kept at the defect, 39 levels moved by 0.05 eV (root mean square; 4% of that gap), and 81 formation energies by 0.06, but 20 others, in which more than five atoms move over 0.5 Å, by 0.18 (15%). Where the ionised vacancy barely stays at its site, how far it settles depends on the search. ", "lab_check": "Nothing that this method gives for defects in this film has been checked against measurements. Against six measured amorphous oxides with Sn or Mg, HSE06's gaps were on average 31% too narrow, and HISS's and DD-PBE0's 12 and 15% off (root mean squares). What follows is of the same method in oxides of In, Ga and Zn alone. We found no measured thermodynamic level or formation energy of this defect in an amorphous film, so those and their trends with composition are unchecked. In crystalline ZnO, each method makes the vacancy deep, with no stable +1 charge, as is observed. Its filled level's depth there was 32% (1.0 eV) less than its absorption peak's energy in HSE06, which misses our bar of 0.8 eV, and 9 to 11% less in DD-PBE0 and HISS. With no bar set, 53 neutral vacancies' filled levels in amorphous InGaZnO₄ were compared with the mean optical depths of states in two sorts of transistor, which were put down to vacancies only by comparison with DFT. On average HSE06's were 17 and 31% too shallow, DD-PBE0's 36 and 13% too deep, and HISS's within 15%. HSE06's gap of amorphous InGaZnO₄ is 21% under measured ones, and DD-PBE0's and HISS's are 8 to 9% over.", "cell": {"atoms": "In30 W10 Zn20 O95", "side_Å": 12.61, "film's_density_g/cm³": 6.67}, "site": "cell 3, site 93 (In2Zn), an O that was chosen at random, apart from its cell's others", "that_O_in_the_perfect_film": {"its_metals_(and_how_many_O_each_has)": "Zn at 1.95 Å (5 O), In at 2.02 Å (4 O), In at 2.10 Å (5 O)", "Bader_charge_e": -1.26, "electron's_potential_energy_over_the_mean_at_O_eV": 0.61, "atoms_within_3.5_Å_xyz": "O 0.00 0.00 0.00; Zn 1.54 -0.99 0.69; In -1.93 -0.52 0.22; In -0.15 1.88 -0.93; O 0.23 2.82 0.88; O 1.71 1.72 -1.82; O -2.48 -0.76 -1.74; O -2.28 2.00 -0.94; O 1.06 -2.24 2.08; O 2.52 0.54 1.98; Zn 1.27 1.97 2.27; O 1.79 -2.69 -0.67; O -2.04 -1.74 1.98; O 3.25 -0.68 -0.36"}, "cell's_gap_eV": {"r²SCAN": 1.84, "HSE06": 2.94, "DD-PBE0": 3.7, "HISS": 3.83, "HSE06, relaxed": 3.01}, "calculated_static_permittivity_in_the_correction": 18.7, "charges": [{"charge": "+2", "starting_structures": "27, of which 3 went to another place or bonding", "film's_change": {"furthest_move": "In by 1.30 Å", "move_over_0.5_Å": "8 In, 24 O, 7 Zn and 1 W", "bonds_broken": "9 In–O and 8 Zn–O", "bonds_made": "12 In–O and 9 Zn–O"}, "atoms_within_3.5_Å_xyz": "O -0.36 1.88 0.60; In -1.88 0.06 0.84; O -1.59 -0.42 -1.26; In -0.45 1.58 -1.52; Zn 1.96 -1.34 0.73; Zn 0.63 1.38 2.36; O 1.64 1.40 -1.89; O 2.27 0.45 1.82; O -1.16 0.59 2.81; O 1.00 -2.28 2.02; O 1.67 -2.62 -0.82; O -2.21 -1.81 2.01", "formation_energy_eV": {"r²SCAN": 3.53, "HSE06": 3.84, "DD-PBE0": 4.54, "HISS": 4.97, "HSE06, relaxed": 3.91}, "of_which_the_images'_correction_in_r²SCAN_eV": 0.21, "a_lower_form_one_hop_away": {"hop": "the vacancy moves", "barrier_in_r²SCAN_eV": 1.11, "formation_energy_eV": {"r²SCAN": 3.18, "HSE06": 3.39, "DD-PBE0": 4.09, "HISS": 4.43, "HSE06, relaxed": 3.42}}}, {"charge": "+1", "starting_structures": "6, of which 1 gave electrons to the conduction band", "trapped_electrons": {"of_the_highest_filled_level": "In with 4 O has 24% (and gains 0.37 e), In with 5 O has 7% (and gains 0.11 e)", "closest_of_those_metals": "In–In at 3.14 Å, against 3.21 in the perfect film"}, "film's_change": {"furthest_move": "In by 1.20 Å", "move_over_0.5_Å": "5 In, 17 O and 6 Zn", "bonds_broken": "6 In–O and 3 Zn–O", "bonds_made": "9 In–O and 6 Zn–O"}, "trapped_electrons'_Kohn–Sham_level_eV": {"r²SCAN": -0.61, "HSE06": -1.06, "DD-PBE0": -1.74, "HISS": -1.45, "HSE06, relaxed": -1.17}, "formation_energy_eV": {"r²SCAN": 3.77, "HSE06": 3.87, "DD-PBE0": 4.24, "HISS": 4.73, "HSE06, relaxed": 3.91}, "of_which_the_images'_correction_in_r²SCAN_eV": 0.09}, {"charge": "0", "starting_structures": "28", "trapped_electrons": {"of_the_highest_filled_level": "In with 3 O has 24% (and gains 0.73 e), In with 4 O has 13% (and gains 0.40 e)", "closest_of_those_metals": "In–In at 2.79 Å, against 3.21 in the perfect film"}, "film's_change": {"furthest_move": "Zn by 0.42 Å", "bonds_made": "1 Zn–O"}, "atoms_within_3.5_Å_xyz": "In -1.62 -0.38 0.26; In -0.23 1.79 -0.79; Zn 1.90 -1.21 0.83; O 1.61 1.70 -1.76; O 0.29 2.80 0.94; O -2.40 -0.74 -1.67; O -1.97 -1.72 1.94; O 1.08 -2.25 2.13; O 2.58 0.49 1.97; O 1.77 -2.68 -0.68; O -2.35 2.21 -1.08; O 3.33 -0.69 -0.36; Zn 1.48 2.07 2.32", "trapped_electrons'_Kohn–Sham_level_eV": {"r²SCAN": -1.25, "HSE06": -1.88, "DD-PBE0": -2.6, "HISS": -2.41, "HSE06, relaxed": -2.09}, "formation_energy_eV": {"r²SCAN": 3.1, "HSE06": 2.83, "DD-PBE0": 2.85, "HISS": 3.15, "HSE06, relaxed": 2.82}, "a_lower_form_one_hop_away": {"hop": "the vacancy moves", "barrier_in_r²SCAN_eV": 1.22, "formation_energy_eV": {"r²SCAN": 2.83, "HSE06": 2.63, "DD-PBE0": 2.65, "HISS": 3.14, "HSE06, relaxed": 2.63}}}], "level_(+2/0)_from_the_conduction_edge_eV": {"r²SCAN": -0.21, "HSE06": -0.5, "DD-PBE0": -0.85, "HISS": -0.91, "HSE06, relaxed": -0.55}, "that_level_with_the_lower_forms_one_hop_away_eV": {"r²SCAN": -0.17, "HSE06": -0.38, "DD-PBE0": -0.72, "HISS": -0.65, "HSE06, relaxed": -0.39}, "stable_charge_at_the_conduction_edge,_before_any_hop": {"r²SCAN": "0", "HSE06": "0", "DD-PBE0": "0", "HISS": "0", "HSE06, relaxed": "0"}, "those_methods_agree_on_it": true, "levels_with_every_charge_at_the_chosen_site_eV": {"(+2/+1)": {"r²SCAN": 0.25, "HSE06": 0.03, "DD-PBE0": -0.3, "HISS": -0.24, "HSE06, relaxed": -0.01}, "(+1/0)": {"r²SCAN": -0.68, "HSE06": -1.04, "DD-PBE0": -1.39, "HISS": -1.58, "HSE06, relaxed": -1.09}}, "correlation_energy_U_there,_the_second_electron's_level_less_the_first's_eV": {"r²SCAN": -0.92, "HSE06": -1.06, "DD-PBE0": -1.09, "HISS": -1.34, "HSE06, relaxed": -1.08}, "notes": ["At charge +2, the film doesn't go back once the defect is undone, but in r²SCAN stays 0.25 eV over where it began."], "note_on_the_runs": "A run of rough relaxations has up to four, with the time of all and the steps of the longest.", "run_times": ["rough r²SCAN relaxations of a search, in our DFT code, 31 runs (154 to 155 atoms): 81 to 1,215 s each on 4 vCPUs (AMD EPYC, Intel Xeon).", "relaxations with a learned potential, and not DFT, 2 runs (154 atoms): 3 to 6 s each on one shared H100.", "r²SCAN relaxation and single point, in our DFT code, 5 runs (154 to 155 atoms): 223 to 1,188 s each on 8 vCPUs (AMD EPYC, Intel Xeon).", "single points in HSE06, DD-PBE0, HISS, with the search for lower states, in our DFT code, 3 runs (154 atoms): 663 to 4,105 s each on 16 vCPUs (AMD EPYC).", "HSE06 relaxation and single point, in our DFT code, 3 runs (154 atoms): 486 to 3,412 s each on 16 vCPUs (AMD EPYC, Intel Xeon).", "the molecule O₂ in each method, in our DFT code (2 atoms): 59 s on one H200.", "r²SCAN force constants by finite differences, in our DFT code (155 atoms): 258 s on 8 vCPUs (Intel Xeon).", "single points in HSE06, DD-PBE0, HISS, with the search for lower states, in our DFT code (155 atoms): 51 s on one H100.", "HSE06 relaxation and single point, in our DFT code (155 atoms): 24 s on one H100.", "single points in r²SCAN, HSE06, DD-PBE0, HISS, with the search for lower states, in our DFT code (155 atoms): 117 s on one H100.", "single points in HSE06, with the search for lower states, in our DFT code (155 atoms): 39 s on one H100."]}